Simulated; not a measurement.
{"formula": "NaScIn2F6", "space_group": "R3m", "property": "electric field gradients and quadrupole couplings", "method": {"name": "r²SCAN", "program": "dft", "known_error": "In our tests on 74 crystals, 83 quadrupole couplings of various elements lay typically 10% from the measured ones, and within 25% four times in five, though small ones can be far off."}, "notes": ["The gradients are for atoms at rest. Vzz is the tensor's principal value of largest size. A coupling is the size of eQVzz/h, for the isotope's tabulated quadrupole moment Q (Stone, IAEA, INDC(NDS)-0833, 2021). A site's number counts its element's sites in the structure's order.", "Spin–orbit coupling is left out, which can move the gradients at and beside In. In our tests it moved some heavy elements' by next to nothing, and Bi's in Bi₂Se₃ by over half.", "The remaining notes are on the crystal's structure and ground state.", "The gap of a halide in r²SCAN is typically 25 to 35% too narrow, by our tests."], "caution": "Some of these results are doubtful; see the notes after them.", "structure": {"cell": {"a": 6.123, "c": 14.894}, "sites": [["Na", "3a", 0, 0, 0], ["Sc", "3a", 0, 0, 0.4951], ["In", "3a", 0, 0, 0.2701], ["In", "3a", 0, 0, 0.7691], ["F", "9b", 0.165, 0.835, 0.5622], ["F", "9b", 0.1868, 0.8132, 0.0727]], "relaxed_in": "r²SCAN", "starting_structure": "a calculated one from the Alexandria database"}, "values": {"sites": {"Na": {"Vzz_1e21_V_per_m2": 0.23, "asymmetry": 0.0, "isotope": "23Na", "quadrupole_coupling_size_MHz": 0.575, "highest_NQR_line_MHz": 0.288}, "Sc": {"Vzz_1e21_V_per_m2": 0.53, "asymmetry": 0.0, "isotope": "45Sc", "quadrupole_coupling_size_MHz": 2.84, "highest_NQR_line_MHz": 0.609}, "In1": {"Vzz_1e21_V_per_m2": -7.09, "asymmetry": 0.0, "Vzz_axis": "along c", "isotope": "115In", "quadrupole_coupling_size_MHz": 132, "highest_NQR_line_MHz": 22.1}, "In2": {"Vzz_1e21_V_per_m2": -4.18, "asymmetry": 0.0, "Vzz_axis": "along c", "isotope": "115In", "quadrupole_coupling_size_MHz": 78.0, "highest_NQR_line_MHz": 13.0}, "F1": {"Vzz_1e21_V_per_m2": 1.93, "asymmetry": 0.87}, "F2": {"Vzz_1e21_V_per_m2": -2.02, "asymmetry": 0.89}}}, "ground_state": {"method": "r²SCAN", "program": "dft", "energy_above_hull_meV_per_atom": 60, "magnetic_order": "none"}, "notes_on_the_results": {"notes": ["By Löwdin's projections, In1's p orbital along the axis of Vzz holds 0.27 electrons, and the two across it 0.18 each on average; In2's p orbital along the axis of Vzz holds 0.24 electrons, and the two across it 0.19 each on average. These counts move charge from anions to cations, so they compare only between sites with like neighbours, and to about 0.03 electron. In our tests an imbalance of under 0.2 electron followed the gradient poorly.", "Where the asymmetry is near 1, Vzz's sign and axis say little.", "The remaining notes are on the crystal's structure and ground state.", "The crystal's relaxation began in space group R3 with 10 atoms in the primitive cell, and ended within 0.03 Å of the higher symmetry of space group R3m."]}, "run_times": {"this_property": ["r²SCAN single point with electric field gradients (10 atoms, 6×6×6 k-mesh): 20 s on 4 vCPUs (Intel Xeon).", "r²SCAN single point (10 atoms, 6×6×6 k-mesh): 29 s on 4 vCPUs (Intel Xeon).", "Together these used 3.3 vCPU-minutes."]}}